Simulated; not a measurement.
{"material": "amorphous Si₇₉Li₂₁ oxide", "nominal_atomic_percent": {"Li": 7.82, "O": 62.76, "Si": 29.42}, "how_its_cells_were_made": "The learned potential PET-MAD-S 1.6 cooled 6 melts of about 102 atoms (starting temperature 4300 to 4400 K) at 120 K/ps, with its pressure corrected to DFT's, to 45% of their starting temperature, and then to 300 K in a few ps. VASP, in r²SCAN+rVV10 without spin, then relaxed each glass's atoms and volume at 0 K. Springs kept the hot anions from pairing. So fast a quench leaves more disorder than a real glass has, and the composition may really crystallise or unmix.", "cell": "Number 2 of 6. One cell's values scatter about the glass's.", "atoms_in_the_cell": {"Li": 8, "O": 64, "Si": 30}, "structure": {"method": "A learned potential's quench, last relaxed in r²SCAN+rVV10 by our DFT code.", "cubic_cell_side_angstrom": 11.045, "positions_angstrom": {"Li": [[3.3, 10.59, 0.57], [6.23, 10.24, 0.6], [0.31, 6.09, 6.27], [3.96, 8.29, 9.65], [10.39, 5.28, 8.37], [10.51, 10.41, 4.51], [2.12, 3.98, 7.59], [0.01, 9.94, 2.18]], "O": [[1.91, 0.64, 7.78], [5.32, 4.11, 4.61], [0.72, 5.99, 3.5], [7.09, 0.17, 10.5], [7.29, 8.53, 3.79], [0.95, 1.93, 1.37], [0.39, 10.61, 0.39], [7.59, 3.13, 3.69], [3.49, 4.1, 10.81], [5.59, 2.47, 10.32], [5.64, 3.97, 2.05], [3.42, 2.58, 8.69], [0.83, 2.65, 6.32], [5.02, 0.4, 6.33], [6.94, 10.9, 2.81], [9.8, 4.47, 10.16], [10.01, 3.17, 8.01], [2.82, 1.13, 5.24], [7.07, 5.33, 7.42], [4.5, 10.51, 3.9], [6.5, 1.32, 8.2], [10.07, 5.0, 1.62], [7.51, 6.3, 5.14], [9.63, 9.18, 10.41], [0.63, 8.34, 0.95], [2.29, 0.95, 10.4], [6.18, 9.69, 7.88], [3.24, 9.58, 5.88], [7.18, 8.3, 9.9], [9.81, 4.46, 4.19], [8.19, 2.49, 9.85], [5.11, 6.02, 0.47], [9.01, 6.85, 0.07], [5.49, 7.22, 8.35], [4.23, 0.04, 8.85], [3.14, 6.47, 9.66], [0.73, 0.2, 3.45], [5.05, 4.59, 8.81], [7.56, 4.82, 0.54], [9.96, 2.12, 3.02], [1.63, 7.46, 5.38], [0.72, 9.63, 6.5], [7.73, 8.94, 1.26], [9.26, 6.85, 3.27], [4.49, 5.68, 6.52], [9.3, 2.32, 5.57], [0.56, 10.01, 9.11], [2.45, 8.02, 7.8], [2.35, 8.03, 2.88], [10.4, 0.64, 7.25], [3.14, 8.75, 0.29], [7.89, 7.79, 7.33], [10.83, 1.91, 10.1], [1.22, 5.62, 7.98], [3.31, 5.86, 4.15], [2.48, 6.27, 1.07], [0.67, 7.62, 9.68], [5.3, 1.8, 3.41], [1.38, 2.78, 3.76], [4.78, 0.08, 1.35], [9.65, 5.91, 6.8], [2.93, 3.77, 5.71], [9.45, 9.92, 3.12], [6.75, 6.27, 2.59]], "Si": [[2.96, 1.03, 8.93], [2.02, 2.51, 5.2], [3.88, 10.95, 5.29], [9.1, 5.29, 0.36], [5.53, 0.1, 7.81], [8.14, 6.31, 6.64], [0.21, 9.1, 10.5], [6.87, 1.53, 9.81], [2.04, 6.83, 3.91], [6.26, 5.3, 1.39], [0.5, 1.66, 2.91], [8.4, 8.35, 10.96], [2.04, 8.68, 6.38], [4.04, 4.86, 5.2], [7.95, 9.64, 2.77], [0.79, 1.08, 0.03], [9.68, 2.93, 9.6], [5.99, 3.23, 3.44], [10.25, 5.59, 3.12], [0.58, 10.73, 7.72], [10.37, 2.19, 6.77], [7.69, 6.99, 3.7], [5.36, 0.29, 2.79], [6.75, 8.28, 8.35], [1.78, 6.88, 8.8], [5.53, 5.69, 7.76], [4.45, 3.4, 9.7], [9.14, 2.99, 4.09], [2.18, 7.9, 1.23], [3.56, 5.7, 0.02]]}}, "density": {"method": "The volume that VASP's r²SCAN+rVV10 gave after the learned potential's quench.", "known_error": "It was 4% from the measured density (root mean square) in 45 oxide glasses and dense films.", "g_per_cm3": 2.37}, "thermal_conductivity": {"method": "Calculated by the harmonic theory of Allen and Feldman, in r²SCAN+rVV10 without spin, by our plane-wave PAW DFT code. That relaxed the cell's atoms again at its volume, to 0.003 eV/Å, and found its force constants by perturbation theory, at 500 eV and Γ. They were interpolated to 4×4×4 wavevectors, with the long-ranged forces of the Born charges. A mode's diffusivity sums its couplings to the others by the heat flux, and we gave that sum's delta function a Gaussian's standard deviation of 1.4 meV, which is four spacings of the lower half of the modes. The modes have Bose–Einstein statistics, and the structure is frozen at every temperature. Anharmonicity, the long free paths of sound waves, any electrons' heat and a film's interfaces are left out.", "known_error": "It usually reads low, and it failed its check on films. For about 55 bulk oxide glasses at room temperature, it gave a median 0.8 of the measured value, and 0.65 to 1.1 for eight in ten. About a quarter of those were measured as diffusivities, which we multiplied by our own heat capacities. For 19 oxide and nitride films the median was 0.8 too, but that range was 0.5 to 1.6, and it predicted the changes between one laboratory's films no better than assuming none. In–Zn and In–Ga–Zn oxides read 0.45 to 0.75, and no oxide of Hf or Zr could be checked. Other temperatures are nearly unchecked, and the cold values can be much lower still, as Si₃N₄'s was at 100 K.", "at_300_k_w_per_m_k": 1.07, "along_x_y_and_z_at_300_k_w_per_m_k": [1.09, 1.09, 1.05], "by_temperature_w_per_m_k": {"100 K": 0.51, "150 K": 0.728, "200 K": 0.881, "250 K": 0.991, "300 K": 1.07, "400 K": 1.19, "500 K": 1.26, "600 K": 1.3}}, "dielectric_response": {"method": "Perturbation theory in r²SCAN+rVV10 by our DFT code, on a shifted 2×2×2 mesh, with the ions' part from the harmonic modes at Γ. One soft mode can dominate that part in a cell.", "known_error": "These weren't themselves checked against measurements. In 356 oxide cells both constants were a median 2% above those of a method in VASP, whose static constant erred by about 25% against measured oxides. That one was 1.6 to 1.8 times too high for five of nine films with much La or Zr, and only 0.4 to 0.6 of the four highest measured constants, those of Nb₂O₅, SrTa₂O₆, LaLuO₃ and a bismuth borate.", "electronic_dielectric_constant": 2.29, "static_dielectric_constant": 4.98, "mean_born_charges_e": {"Li": 1.05, "O": -1.65, "Si": 3.23}}, "run_times": ["r²SCAN+rVV10 relaxation, perturbation theory with a field and Allen–Feldman sums in our DFT code (102 atoms): 466 s on 16 vCPUs (AMD EPYC)."]}